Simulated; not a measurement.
{"formula": "PtCuAg2", "space_group": "R3m", "property": "relaxed structure and formation energy", "method": {"name": "r²SCAN", "program": "dft", "known_error": "On alloys and other crystals with few anions or none in our tests, it missed measured formation enthalpies by 0.05 eV per atom and volumes by 1.5% on average. Its competing phases and elements may have used any of our builds. Put on one zero, their energies agreed within 0.13 meV per atom in nine of ten, but about one magnetic run in fifty ended in another state."}, "notes": ["A learned potential took the relaxation's first steps, and DFT finished it. No distortion of lower symmetry was looked for, except any that an order of spins or orbitals brings, so the crystal may be unstable against one.", "The values with spin–orbit coupling rest on a further run, with no atom moved. All the others leave it out.", "The hull is built from a list of measured and predicted phases of these elements, in the same method. Most of those were relaxed by a learned potential and then loosely by DFT, which in a few left the potential's cell as it was.", "In our tests the cohesive energies of 22 transition metals missed by 0.4 eV per atom on average, and a compound carries its elements' errors in proportion.", "The states at the Fermi level are averaged over about 0.1 eV.", "A label such as Ag1 counts that element's sites, in the structure's order.", "The formation energy is relative to fcc Pt, fcc Cu and fcc Ag.", "Our list of phases has no other structure of this formula, so none was compared."], "structure": {"cell": {"a": 2.793, "c": 27.163}, "sites": [["Pt", "3a", 0, 0, 0], ["Cu", "3a", 0, 0, 0.2574], ["Ag", "3a", 0, 0, 0.5112], ["Ag", "3a", 0, 0, 0.7549]], "relaxed_in": "r²SCAN", "before_relaxation": {"source": "a calculated one from the Alexandria database", "space_group": "R3m", "cell": {"a": 2.822, "c": 27.54}, "sites": [["Pt", "3a", 0, 0, 0], ["Cu", "3a", 0, 0, 0.2574], ["Ag", "3a", 0, 0, 0.5108], ["Ag", "3a", 0, 0, 0.7543]]}}, "values": {"formation_energy_eV_per_atom": -0.025, "energy_above_hull_meV_per_atom": 68, "cohesive_energy_eV_per_atom": 3.85, "band_gap_eV": 0.0, "states_at_fermi_level_per_eV_per_atom": 0.33, "unenhanced_sommerfeld_coefficient_mJ_per_K2_per_mol_of_atoms": 0.78, "density_g_per_cm3": 12.88, "volume_Å3_per_atom": 15.29, "magnetic_order": "none", "formation_energy_with_spin_orbit_eV_per_atom": -0.017, "band_gap_with_spin_orbit_eV": 0.0, "states_at_fermi_level_with_spin_orbit_per_eV_per_atom": 0.34, "dimensions_of_bonding": 3, "is_polar": true, "nearest_neighbours_Å": {"Pt–Cu": 2.62, "Cu–Ag": 2.7, "Ag–Ag": 2.79}, "neighbours": {"Pt": "3 Cu at 2.62 Å, 6 Pt at 2.79 Å and 3 Ag at 2.89 Å [cuboctahedron]", "Cu": "3 Pt at 2.62 Å, 3 Ag at 2.70 Å and 6 Cu at 2.79 Å [cuboctahedron]", "Ag1": "3 Cu at 2.70 Å and 9 Ag (6 at 2.79 and 3 at 2.92 Å) [cuboctahedron]", "Ag2": "9 Ag (6 at 2.79 and 3 at 2.92 Å) and 3 Pt at 2.89 Å [cuboctahedron]"}, "lowest_mixture_of_other_formulas": [{"formula": "PtCu", "space_group": "R-3m", "share_of_atoms": 0.5, "formation_energy_eV_per_atom": -0.184, "structure_is_from": "the Materials Project"}, {"formula": "Ag", "share_of_atoms": 0.5}], "energy_above_that_mixture_meV_per_atom": 68}, "notes_on_the_results": {"notes": ["No lower state came from starting with parallel spins."]}, "run_times": {"relaxation_and_ground_state": ["The learned potential PET-MAD, first guess at the structure, which DFT may not use (4 atoms): 9 s on 4 vCPUs (AMD EPYC).", "r²SCAN single point, 4 runs (4 atoms): from 7 s (675 k-points, light settings) to 12 s (675 k-points, spin-polarised, light settings) on 4 vCPUs (Intel Xeon), summing to 39 s.", "r²SCAN relaxation (4 atoms, 675 k-points, 6 steps): 18 s on 4 vCPUs (Intel Xeon).", "r²SCAN relaxation (4 atoms, 3,456 k-points, 6 steps): 18 s on 16 vCPUs (Intel Xeon).", "r²SCAN single point with band energies (4 atoms, 784 k-points, bands at 338 k-points): 55 s on 4 vCPUs (Intel Xeon).", "r²SCAN single point with density of states (4 atoms, 2,646 k-points): 63 s on 4 vCPUs (Intel Xeon).", "r²SCAN+SOC single point with density of states (4 atoms, 2,646 k-points): 39 s on 16 vCPUs (Intel Xeon).", "Together these used 27 vCPU-minutes."]}}